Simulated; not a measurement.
{"formula": "NaI3O8", "space_group": "P-4", "property": "Raman spectrum", "method": {"name": "harmonic modes at Γ, from force constants, Born charges and Raman tensors by perturbation theory in r²SCAN, with Placzek's formula for a powder's areas at 532 nm and 300 K, off resonance", "program": "The DFT code, with our own scripts for the modes, their symmetries and their areas", "known_error": "In our tests on 40 insulators, half of 110 measured Raman lines were met within 1.4%, and nine in ten within 7%; the line of largest area was the one that is measured strongest in 8 of 10 crystals (whose spectra we took from memory), and no efficiency was set against a measured one."}, "notes": ["Strongest means of largest area. Widths aren't calculated, and a narrow line may stand taller.", "Only a few kinds of bond are examined in naming a mode's motion, so it may also stretch others.", "Polar modes are given at their transverse frequencies, with only the Raman area that is scattered within about 15 cm⁻¹ of those. Their longitudinal and oblique waves scatter at other frequencies, and are left out of the lines, the total and the shares.", "Stability away from Γ wasn't calculated.", "The values leave out spin–orbit coupling.", "The remaining notes are on the crystal's structure and ground state.", "The gap in r²SCAN is typically 20 to 30% too narrow, by our tests."], "values": {"lines_allowed_by_symmetry": 51, "strongest_line_cm-1": 743, "strongest_line_percent_of_area": 27, "strongest_line_efficiency_1e-9_per_cm_per_sr": 1100, "total_efficiency_1e-9_per_cm_per_sr": 4000, "lines": [{"frequency_cm-1": 45, "symmetry": "E", "area_percent_of_strongest": null, "kinetic_energy_and_motion": "I 59%, O 39%"}, {"frequency_cm-1": 56, "symmetry": "B", "area_percent_of_strongest": "<1", "kinetic_energy_and_motion": "I 62%, O 32%; turns I₃O₈ groups"}, {"frequency_cm-1": 57, "symmetry": "A", "area_percent_of_strongest": "<1", "kinetic_energy_and_motion": "I 52%, O 48%; bends I₃O₈ groups"}, {"frequency_cm-1": 75, "symmetry": "E", "area_percent_of_strongest": 14, "kinetic_energy_and_motion": "I 52%, O 41%"}, {"frequency_cm-1": 88, "symmetry": "A", "area_percent_of_strongest": 4, "kinetic_energy_and_motion": "I 74%, O 26%; bends I₃O₈ groups"}, {"frequency_cm-1": 89, "symmetry": "E", "area_percent_of_strongest": 5, "kinetic_energy_and_motion": "I 52%, O 38%"}, {"frequency_cm-1": 90, "symmetry": "B", "area_percent_of_strongest": 1, "kinetic_energy_and_motion": "O 36%, I 36%, Na 28%; bends I₃O₈ groups"}, {"frequency_cm-1": 104, "symmetry": "A", "area_percent_of_strongest": 4, "kinetic_energy_and_motion": "I 82%, O 18%; shifts I₃O₈ groups"}, {"frequency_cm-1": 116, "symmetry": "E", "area_percent_of_strongest": 6, "kinetic_energy_and_motion": "O 53%, I 33%"}, {"frequency_cm-1": 125, "symmetry": "B", "area_percent_of_strongest": 2, "kinetic_energy_and_motion": "Na 48%, O 27%, I 25%"}, {"frequency_cm-1": 131, "symmetry": "A", "area_percent_of_strongest": 18, "kinetic_energy_and_motion": "I 59%, O 41%; bends I₃O₈ groups"}, {"frequency_cm-1": 131, "symmetry": "B", "area_percent_of_strongest": "<1", "kinetic_energy_and_motion": "Na 45%, O 39%, I 15%"}, {"frequency_cm-1": 143, "symmetry": "E", "area_percent_of_strongest": "<1", "kinetic_energy_and_motion": "O 50%, I 40%; bends I₃O₈ groups"}, {"frequency_cm-1": 144, "symmetry": "B", "area_percent_of_strongest": 3, "kinetic_energy_and_motion": "O 59%, I 37%; bends I₃O₈ groups"}, {"frequency_cm-1": 161, "symmetry": "E", "area_percent_of_strongest": 2, "kinetic_energy_and_motion": "O 48%, I 37%, Na 15%; bends I₃O₈ groups"}, {"frequency_cm-1": 179, "symmetry": "A", "area_percent_of_strongest": "<1", "kinetic_energy_and_motion": "O 78%, I 22%; bends I₃O₈ groups"}, {"frequency_cm-1": 180, "symmetry": "E", "area_percent_of_strongest": 1, "kinetic_energy_and_motion": "Na 60%, O 26%"}, {"frequency_cm-1": 181, "symmetry": "B", "area_percent_of_strongest": "<1", "kinetic_energy_and_motion": "Na 56%, O 34%"}, {"frequency_cm-1": 190, "symmetry": "E", "area_percent_of_strongest": 3, "kinetic_energy_and_motion": "O 43%, Na 42%, I 16%"}, {"frequency_cm-1": 191, "symmetry": "A", "area_percent_of_strongest": 17, "kinetic_energy_and_motion": "O 74%, I 26%; bends I₃O₈ groups"}, {"frequency_cm-1": 200, "symmetry": "B", "area_percent_of_strongest": "<1", "kinetic_energy_and_motion": "O 57%, I 42%; bends I₃O₈ groups"}, {"frequency_cm-1": 211, "symmetry": "E", "area_percent_of_strongest": 3, "kinetic_energy_and_motion": "O 62%, Na 25%; bends I₃O₈ groups"}, {"frequency_cm-1": 235, "symmetry": "E", "area_percent_of_strongest": 3, "kinetic_energy_and_motion": "O 75%, I 18%; bends I₃O₈ groups"}, {"frequency_cm-1": 253, "symmetry": "A", "area_percent_of_strongest": 2, "kinetic_energy_and_motion": "O 86%; bends I₃O₈ groups"}, {"frequency_cm-1": 257, "symmetry": "B", "area_percent_of_strongest": 5, "kinetic_energy_and_motion": "O 90%; bends I₃O₈ groups"}, {"frequency_cm-1": 272, "symmetry": "B", "area_percent_of_strongest": 2, "kinetic_energy_and_motion": "O 91%; bends I₃O₈ groups"}, {"frequency_cm-1": 274, "symmetry": "A", "area_percent_of_strongest": 13, "kinetic_energy_and_motion": "O 86%; bends I₃O₈ groups"}, {"frequency_cm-1": 282, "symmetry": "A", "area_percent_of_strongest": 8, "kinetic_energy_and_motion": "O 94%; bends I₃O₈ groups"}, {"frequency_cm-1": 317, "symmetry": "E", "area_percent_of_strongest": 2, "kinetic_energy_and_motion": "O 88%; bends I₃O₈ groups"}, {"frequency_cm-1": 324, "symmetry": "B", "area_percent_of_strongest": 1, "kinetic_energy_and_motion": "O 71%, I 29%; bends I₃O₈ groups"}, {"frequency_cm-1": 344, "symmetry": "E", "area_percent_of_strongest": 10, "kinetic_energy_and_motion": "O 87%; bends I₃O₈ groups"}, {"frequency_cm-1": 352, "symmetry": "B", "area_percent_of_strongest": 2, "kinetic_energy_and_motion": "O 85%; bends I₃O₈ groups"}, {"frequency_cm-1": 353, "symmetry": "A", "area_percent_of_strongest": 4, "kinetic_energy_and_motion": "O 91%; bends I₃O₈ groups"}, {"frequency_cm-1": 369, "symmetry": "B", "area_percent_of_strongest": 3, "kinetic_energy_and_motion": "O 95%; bends I₃O₈ groups"}, {"frequency_cm-1": 377, "symmetry": "A", "area_percent_of_strongest": "<1", "kinetic_energy_and_motion": "O 96%; bends I₃O₈ groups"}, {"frequency_cm-1": 379, "symmetry": "E", "area_percent_of_strongest": 1, "kinetic_energy_and_motion": "O 74%, I 26%; bends I₃O₈ groups"}, {"frequency_cm-1": 484, "symmetry": "E", "area_percent_of_strongest": 4, "kinetic_energy_and_motion": "O 96%; stretches I–O antisymmetrically"}, {"frequency_cm-1": 497, "symmetry": "B", "area_percent_of_strongest": 2, "kinetic_energy_and_motion": "O 95%; stretches I–O symmetrically"}, {"frequency_cm-1": 518, "symmetry": "A", "area_percent_of_strongest": 7, "kinetic_energy_and_motion": "O 96%; stretches I–O"}, {"frequency_cm-1": 531, "symmetry": "E", "area_percent_of_strongest": 8, "kinetic_energy_and_motion": "O 90%; stretches I–O"}, {"frequency_cm-1": 579, "symmetry": "A", "area_percent_of_strongest": 21, "kinetic_energy_and_motion": "O 96%; stretches I–O"}, {"frequency_cm-1": 629, "symmetry": "B", "area_percent_of_strongest": 1, "kinetic_energy_and_motion": "O 94%; stretches I–O"}, {"frequency_cm-1": 724, "symmetry": "E", "area_percent_of_strongest": 19, "kinetic_energy_and_motion": "O 87%; stretches I–O antisymmetrically"}, {"frequency_cm-1": 737, "symmetry": "B", "area_percent_of_strongest": 5, "kinetic_energy_and_motion": "O 92%; stretches I–O symmetrically"}, {"frequency_cm-1": 743, "symmetry": "A", "area_percent_of_strongest": 100, "kinetic_energy_and_motion": "O 92%; stretches I–O symmetrically"}, {"frequency_cm-1": 780, "symmetry": "B", "area_percent_of_strongest": 8, "kinetic_energy_and_motion": "O 88%; stretches I–O antisymmetrically"}, {"frequency_cm-1": 781, "symmetry": "E", "area_percent_of_strongest": 6, "kinetic_energy_and_motion": "O 89%; stretches I–O"}, {"frequency_cm-1": 790, "symmetry": "A", "area_percent_of_strongest": 40, "kinetic_energy_and_motion": "O 91%; stretches I–O"}, {"frequency_cm-1": 822, "symmetry": "A", "area_percent_of_strongest": 5, "kinetic_energy_and_motion": "O 87%; stretches I–O antisymmetrically"}, {"frequency_cm-1": 823, "symmetry": "E", "area_percent_of_strongest": 2, "kinetic_energy_and_motion": "O 90%; stretches I–O"}, {"frequency_cm-1": 828, "symmetry": "B", "area_percent_of_strongest": 3, "kinetic_energy_and_motion": "O 91%; stretches I–O symmetrically"}], "optical_modes_by_where_symmetry_allows_them": {"Raman": "16A", "Raman and infrared": "17B + 18E"}, "mean_electronic_permittivity": 3.75}, "structure": {"cell": {"a": 8.15, "c": 5.766}, "sites": [["Na", "1a", 0, 0, 0], ["Na", "1c", 0.5, 0.5, 0], ["I", "2g", 0, 0.5, 0.1059], ["I", "4h", 0.23, 0.2482, 0.613], ["O", "4h", 0.0133, 0.2257, 0.6583], ["O", "4h", 0.0891, 0.7343, 0.1412], ["O", "4h", 0.1675, 0.4472, 0.3017], ["O", "4h", 0.2682, 0.4272, 0.7873]], "relaxed_in": "r²SCAN", "starting_structure": "a calculated one from the Materials Project"}, "ground_state": {"method": "r²SCAN", "program": "dft", "energy_above_hull_meV_per_atom": 0, "magnetic_order": "none"}, "notes_on_the_results": {"notes": ["Its lines under 50 cm⁻¹ aren't counted among the strongest, in the shares or in the efficiencies. They lie close to the laser's own line, and their areas go nearly as the inverse square of an unsure frequency. As calculated, and in percent of the strongest line above 50 cm⁻¹, the area is 82 at 45 cm⁻¹.", "In the vibration at 743 cm⁻¹, with the largest move of an atom taken as 0.1 Å, the first-order changes of length include −0.03 to +0.11 Å for I–O (1.79 to 2.05 Å long, and changing most at 1.82) and −0.02 to 0.00 Å for Na–O (2.33 to 2.70 Å long, and changing most at 2.33).", "For the three strongest lines above 50 cm⁻¹, the sites with at least 15% of the kinetic energy are: O3 (78%) in the A line at 743 cm⁻¹; O1 (74%) in the A line at 790 cm⁻¹; O2 (86%) in the A line at 579 cm⁻¹. An element's sites are numbered in the structure's order."]}, "run_times": {"this_property": ["r²SCAN DFPT Γ-point phonons, permittivity and Born charges with their ground state (24 atoms, 24 k-points, 96-point k-mesh for the field's response in a reduced basis): 22 min on 16 vCPUs (Intel Xeon).", "r²SCAN DFPT Raman tensors and χ⁽²⁾ with their ground state (24 atoms, 12 k-points, 36-point k-mesh for the density and further k-points of its own for the field's response): 2.0 min on 16 vCPUs (Intel Xeon).", "Together these used 6.3 vCPU-hours."]}}